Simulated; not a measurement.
{"formula": "BiIn3S4", "space_group": "Cc", "property": "point defect", "of": {"defect": "S on In's site", "site_is_one_of": [["In", "4a", 0.0297, 0.3911, 0.7802], ["In", "4a", 0.278, 0.0822, 0.6333], ["In", "4a", 0.3022, 0.3843, 0.287]]}, "method": {"name": "HSE06 supercell at one k-point, with the atoms held where r²SCAN+rVV10 left them after a search in PBEsol, and corrected for its size", "program": "VASP 6.6.1, with our DFT code for the band gap and the permittivities, and pydefect 0.10.1 for the correction", "known_error": "This sort of defect wasn't checked systematically, but donors' levels deeper than 0.1 eV were 0.3 eV from measured ones on average, and anion vacancies' 0.5 eV."}, "notes": ["Charges from +3 to +1 were calculated, in a supercell of 48 atoms whose images lie 10.4 Å apart. There, at one mean-value k-point, away from Γ, VASP relaxed 13 defect structures with PBEsol, and then, with r²SCAN+rVV10, the best at each charge that the defect held. A relaxation stops, often at its first step in the second functional, once it is predicted to gain under 4 meV more in the first or 8 meV in the second, and that gain is counted. One that runs out of steps may have up to 50 meV left. The size correction (after Kumagai and Oba) uses a static permittivity of 15 to 21 by axis.", "Only the nearest neighbours are listed, so longer bonds may be left out.", "The remaining notes are on the crystal's structure and ground state.", "With spin–orbit coupling a gap in r²SCAN+rVV10 is usually too narrow, so it needn't be nearer the real one than the gap without."], "caution": "Some of these results are doubtful; see the notes after them.", "values": {"host_band_gap_eV": 1.2, "stable_charges": null, "transition_levels": [{"charges": "+3/+1", "above_valence_band_eV": 0.46, "below_conduction_band_eV": 0.74}, {"charges": "+1/0", "above_valence_band_eV": null, "below_conduction_band_eV": null}]}, "structure": {"cell": {"a": 13.401, "b": 7.148, "c": 8.696, "beta": 102.54}, "sites": [["Bi", "4a", 0, 0.0901, 0], ["In", "4a", 0.0297, 0.3911, 0.7802], ["In", "4a", 0.278, 0.0822, 0.6333], ["In", "4a", 0.3022, 0.3843, 0.287], ["S", "4a", 0.1734, 0.3974, 0.6315], ["S", "4a", 0.1995, 0.0974, 0.3321], ["S", "4a", 0.3701, 0.2204, 0.0705], ["S", "4a", 0.453, 0.2276, 0.7365]], "relaxed_in": "r²SCAN+rVV10", "starting_structure": "a calculated one from the Alexandria database"}, "ground_state": {"method": "r²SCAN+rVV10", "program": "our DFT code", "energy_above_hull_meV_per_atom": 118, "magnetic_order": "none"}, "notes_on_the_results": {"notes": ["VASP then ran HSE06 on three of the defect's structures and on the perfect cell, with the atoms held. Those are the states that were stable in r²SCAN or might become so, and the hybrid hasn't tested any other charge. The valence-band top is the perfect cell's highest level, moved by r²SCAN's step from its k-point to the true top, and the gap of 1.2 eV is HSE06's by our DFT code. These values leave out spin–orbit coupling, which narrows the ground state's gap by 0.13 eV.", "The study in r²SCAN has these doubts. No charge more negative than +1 was calculated. The defect may rearrange again to take more carriers, so which of those are stable isn't known. The hybrid ran only on its structures, so a level beside a charge of 0 isn't settled here either.", "As the Fermi level rises through the gap, the defect's charge seems to go from +3 to +1, then 0. (+3/+1) lies 0.46 eV above the valence-band top and 0.74 eV below the conduction-band bottom. It takes more than one electron at once (negative U), and there the charge +2 lies 0.35 eV higher. (+1/0) is shallow: no supercell had that charge, and a hydrogen-like model with a calculated band mass of 0.25 free-electron masses binds it by roughly 0.011 eV. No negative state was found to be stable in the gap.", "Counting from the valence-band top, the study from r²SCAN+rVV10's energies, in the same gap, has (+3/+1) at 0.40 eV; (+1/0) shallow, about 0.011 eV from the conduction-band bottom by a hydrogen-like model. Not all of that study's levels are settled.", "At a charge of +3, it has 1 S at 2.05 Å and 1 Bi at 2.67 Å, where In had 3 S at 2.54 to 2.62 Å and 1 Bi at 2.96 Å (of which 2 S are now 3.22 to 3.39 Å away), and lies 0.7 Å off the site, and 2 S atoms have moved 0.8 to 1.0 Å off their sites. At a charge of +1, it has 1 S at 2.07 Å and 1 Bi at 2.63 Å, where In had 3 S at 2.54 to 2.62 Å and 1 Bi at 2.96 Å (of which 2 S are now 3.13 to 3.35 Å away), and lies 0.7 Å off the site, and one S atom has moved 0.9 Å away from the defect's site.", "At a charge of +3 at least one starting structure didn't settle, or rearranged the whole cell, and is left out. It didn't settle on every site, so a lower one may have been missed. No run was made at a charge of 0, so a deeper state there isn't ruled out. No run was made at a negative charge, since the search stops where PBEsol shows no level of the defect's own for more electrons, so such a state isn't ruled out.", "The remaining notes are on the crystal's structure and ground state.", "Spin–orbit coupling narrows the gap in r²SCAN+rVV10 little, if at all. In our tests on such compounds of Pb, Bi or Po, that gap was typically 20 to 30% narrower than HSE06's, which may itself be too wide."]}, "run_times": {"this_property": ["Our DFT code, r²SCAN single point, 2 runs (16 atoms): 21 s (30 k-points) and 37 s (120 k-points) on 4 vCPUs (Intel Xeon).", "Our DFT code, r²SCAN single point with band energies, 3 runs (16 atoms): from 15 s (48 k-points, bands at 4 k-points) to 47 s (72 k-points, bands at 22 k-points) on 4 vCPUs, summing to 1.8 min.", "Our DFT code, HSE06 single point with band energies (16 atoms, 36 k-points, bands at 1 k-point): 1.9 min on 16 vCPUs (AMD EPYC).", "Our DFT code, r²SCAN DFPT Γ-point phonons, permittivity and Born charges with their ground state (16 atoms, 72 k-points, 180-point k-mesh for the density and further k-points of its own for the field's response): 5.4 min on 16 vCPUs (Intel Xeon).", "pydefect, finite-size charge corrections, 19 runs: 2 s each on 4 vCPUs, summing to 38 s.", "Its runs, timed or not, include those on the perfect crystal, and the semilocal search for the defect's structures."]}}